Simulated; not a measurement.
{"formula": "YPt2Cu3", "space_group": "Imm2", "property": "electric field gradients and quadrupole couplings", "method": {"name": "r²SCAN", "program": "dft", "known_error": "These runs use's own PAW data, which differ from the ground state's."}, "notes": ["The gradients are for atoms at rest. Vzz is the tensor's principal value of largest size. A coupling is the size of eQVzz/h, for the isotope's tabulated quadrupole moment Q (Stone, IAEA, INDC(NDS)-0833, 2021). A site's number counts its element's sites in the structure's order.", "Spin–orbit coupling is left out, which can move the gradients at and beside Pt. In our tests it moved some heavy elements' by next to nothing, and Bi's in Bi₂Se₃ by over half.", "At Y, Cu1 and Cu2, a coarser mesh of k-points may change the gradient by up to a quarter, or by 0.04 × 10²¹ V/m² where it is small.", "We haven't compared a gradient at Pt with measurement, so the known error doesn't cover it."], "caution": "Some of these results are doubtful; see the notes after them.", "values": {"sites": {"Y": {"Vzz_1e21_V_per_m2": 2.31, "asymmetry": 0.91}, "Pt": {"Vzz_1e21_V_per_m2": -33.3, "asymmetry": 0.14, "Vzz_axis": "at 43° to its shortest bond (to Cu)"}, "Cu1": {"Vzz_1e21_V_per_m2": -3.93, "asymmetry": 0.05, "isotope": "63Cu", "quadrupole_coupling_size_MHz": 20.9, "highest_NQR_line_MHz": 10.4}, "Cu2": {"Vzz_1e21_V_per_m2": -6.24, "asymmetry": 0.35, "isotope": "63Cu", "quadrupole_coupling_size_MHz": 33.2, "highest_NQR_line_MHz": 16.9}}}, "structure": {"cell": {"a": 4.815, "b": 5.457, "c": 7.215}, "sites": [["Y", "2a", 0, 0, 0], ["Pt", "4d", 0, 0.2472, 0.3597], ["Cu", "2b", 0, 0.5, 0.7816], ["Cu", "4c", 0.2498, 0, 0.6092]], "relaxed_in": "r²SCAN", "starting_structure": "a calculated one, made by putting other elements into a structure from the Materials Project or the Crystallography Open Database and relaxing it with the learned potential PET-OMat"}, "ground_state": {"method": "r²SCAN", "program": "dft", "energy_above_hull_meV_per_atom": 21, "magnetic_order": "none"}, "notes_on_the_results": {"notes": ["Among the atoms of Pt, Vzz lies along 2 different directions.", "By Löwdin's projections in the DFT code, Pt's d orbitals hold 9.14 electrons, and dxy + dx²−y² − (dxz + dyz)/2 − dz² is +0.09, with z along the axis of Vzz. These counts move charge from anions to cations, so they compare only between sites with like neighbours, and to about 0.03 electron. A positive imbalance makes Vzz more positive, but uneven p orbitals, which aren't counted, often outweigh it.", "The gradient at Pt is what is left of large parts that cancel.", "Where the asymmetry is near 1, Vzz's sign and axis say little."]}, "run_times": {"this_property": ["r²SCAN single point with electric field gradients (6 atoms, 4,320 k-points): 3.7 min on 4 vCPUs (Intel Xeon).", "r²SCAN single point with electric field gradients on a coarser k-mesh as a check (6 atoms, 2,025 k-points): 43 s on 4 vCPUs (Intel Xeon).", "r²SCAN single point (6 atoms, 10×10×10 k-mesh): 56 s on 4 vCPUs (AMD EPYC).", "Together these used 22 vCPU-minutes."]}}